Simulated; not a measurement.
{"formula": "K2V2O5", "space_group": "C2/m", "property": "relaxed structure and formation energy", "method": {"name": "r²SCAN+U (U = 1 eV on V)", "program": "dft", "known_error": "On oxides and halides with a U in our tests, it missed measured formation enthalpies by 0.03 eV per atom and volumes by 1% on average. Its competing phases and elements may have used any of our builds. Put on one zero, their energies agreed within 0.13 meV per atom in nine of ten, but about one magnetic run in fifty ended in another state."}, "notes": ["A learned potential took the relaxation's first steps, and DFT finished it. No distortion of lower symmetry was looked for, except any that an order of spins or orbitals brings, so the crystal may be unstable against one.", "The hull is built from a list of measured and predicted phases of these elements, in the same method. Most of those were relaxed by a learned potential and then loosely by DFT, which in a few left the potential's cell as it was.", "The energies of the metals with a U, and of O₂, F₂ and Cl₂, each have a shift that is fitted to measured formation enthalpies.", "A label such as O1 counts that element's sites, in the structure's order.", "The formation energy is relative to bcc K, V's fitted energy and O₂'s fitted energy.", "Its gap is called direct or indirect in the zone of the magnetic cell, which is twice as large as the crystal's primitive cell and folds its bands.", "In our tests on six oxides and oxyhalides of Ti or V with one d electron, the gap in r²SCAN with a U was 0.1 to 0.7 eV too narrow in three, but about 0.8 too wide in the three whose measured gaps are only 0.1 to 0.2 eV.", "r²SCAN+U can choose the wrong magnetic order, or give one to a crystal that really has none.", "A U can give moments to a compound with one d electron that really has none, as it does the metal SrVO₃, and VO₂, whose ions really pair."], "caution": "Some of these results are doubtful; see the notes after them.", "values": {"formation_energy_eV_per_atom": -2.407, "energy_above_hull_meV_per_atom": 18, "band_gap_eV": 1.73, "gap_is_direct": false, "least_direct_gap_eV": 1.83, "density_g_per_cm3": 3.23, "volume_Å3_per_atom": 14.86, "magnetic_order": "antiferromagnetic", "kind_of_order_is_decided_in_this_method": true, "net_moment_μB_per_formula_unit": 0.0, "dimensions_of_bonding": 3, "is_polar": false, "nearest_neighbours_Å": {"V–O": 1.66, "K–O": 2.72}, "neighbours": {"K": "9 O at 2.72 to 3.18 Å", "V": "5 O (1 at 1.66 and 4 at 1.87 to 1.98 Å)", "O1": "2 V at 1.87 Å (180° apart) and 4 K at 2.92 Å", "O2": "1 V at 1.66 Å and 5 K (2 at 2.76, 1 at 2.96 and 2 at 3.14 Å)", "O3": "3 V (1 at 1.91 and 2 at 1.98 Å) and 2 K at 2.72 and 3.18 Å"}, "shortest_distances_of_other_pairs_Å": {"V–V": 3.01, "K–K": 3.25, "K–V": 3.36}, "lowest_mixture_of_other_formulas": [{"formula": "K4V2O7", "space_group": "C2/m", "share_of_atoms": 0.722, "formation_energy_eV_per_atom": -2.389, "structure_is_from": "the Materials Project"}, {"formula": "V2O3", "space_group": "C2/c", "share_of_atoms": 0.278, "formation_energy_eV_per_atom": -2.517, "structure_is_from": "the Materials Project"}], "energy_above_that_mixture_meV_per_atom": 18}, "structure": {"cell": {"a": 10.847, "b": 3.848, "c": 6.537, "beta": 101.34}, "sites": [["K", "4i", 0.4078, 0, 0.6686], ["V", "4i", 0.1497, 0, 0.8978], ["O", "2a", 0, 0, 0], ["O", "4i", 0.1321, 0, 0.6396], ["O", "4i", 0.3228, 0, 0.0335]], "relaxed_in": "r²SCAN+U (U = 1 eV on V)", "before_relaxation": {"source": "a calculated one from the Alexandria database", "space_group": "C2/m", "cell": {"a": 11.041, "b": 3.924, "c": 6.65, "beta": 101.75}, "sites": [["K", "4i", 0.4043, 0, 0.6663], ["V", "4i", 0.1499, 0, 0.8983], ["O", "2a", 0, 0, 0], ["O", "4i", 0.1348, 0, 0.6382], ["O", "4i", 0.3231, 0, 0.036]]}}, "notes_on_the_results": {"notes": ["Through its 5 O, V shares edges with 2 V, and corners with 3 V (V–O–V 152 to 180°). That count leaves out K.", "Learned potentials relaxed some other structures of this formula and put them higher, and DFT didn't calculate them. The nearest is in space group Ima2, and is estimated to lie about 125 meV per atom higher.", "The relaxed crystal is itself among the listed phases, one from Alexandria.", "Occupations of the d shells' natural orbitals, out of 1 for each spin, with U = 1 eV on V: V, majority 0.97, 0.36, 0.31, 0.27, 0.26 and minority 0.30, 0.26, 0.25, 0.21, 0.12.", "The electrons with a U may settle in several states, and this is the lowest that a search found in this cell."]}, "run_times": {"relaxation_and_ground_state": ["The learned potential PET-OMat, first guess at the structure, which DFT may not use (9 atoms): 9 s on 4 vCPUs (Intel Xeon).", "r²SCAN+U single point, 10 runs: from 8 s (9 atoms, 162 k-points, light settings) to 26 s (9 atoms, 162 k-points, spin-polarised, light settings) on 4 vCPUs (Intel Xeon), summing to 2.4 min.", "r²SCAN+U single point, 13 runs (spin-polarised): from 6 s (18 atoms, 81 k-points, light settings) to 12 s (18 atoms, 96 k-points, light settings) on 16 vCPUs, summing to 1.9 min.", "r²SCAN+U search for the lowest filling of the orbitals, 2 runs (spin-polarised, light settings): 15 s (18 atoms, 12 k-points) and 28 s (9 atoms, 30 k-points) on 4 vCPUs (Intel Xeon).", "r²SCAN+U relaxation, 2 runs (spin-polarised, 6 steps): 10 s (18 atoms, 36 k-points) and 14 s (9 atoms, 162 k-points) on 16 vCPUs (Intel Xeon).", "r²SCAN+U single point with band energies, 3 runs (18 atoms, 150 k-points, spin-polarised): from 13 s (bands at 34 k-points) to 27 s (bands at 85 k-points) on 16 vCPUs (Intel Xeon), summing to 54 s.", "Together these used 65 vCPU-minutes."]}}